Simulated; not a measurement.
{"formula": "Rb2Li3Br5", "space_group": "C2/m", "property": "band gap", "method": {"name": "HSE06, without phonons or spin–orbit coupling, but for the values that name the coupling", "program": "dft"}, "notes": ["The change that spin–orbit coupling makes to the gap is from HSE06 made self-consistent with it."], "values": {"band_gap_eV": 5.71, "gap_type": "direct", "valence_top_at": "Γ", "conduction_bottom_at": "Γ", "least_direct_gap_eV": 5.71, "band_gap_with_spin_orbit_eV": 5.59, "least_direct_gap_with_spin_orbit_eV": 5.59}, "structure": {"cell": {"a": 14.83, "b": 4.259, "c": 9.922, "beta": 116.35}, "sites": [["Rb", "4i", 0.183, 0, 0.7317], ["Li", "2a", 0, 0, 0], ["Li", "4i", 0.4433, 0, 0.7006], ["Br", "2d", 0, 0.5, 0.5], ["Br", "4i", 0.146, 0, 0.3049], ["Br", "4i", 0.3974, 0, 0.0625]], "relaxed_in": "r²SCAN+rVV10", "starting_structure": "a calculated one from the Alexandria database"}, "ground_state": {"method": "r²SCAN+rVV10", "program": "dft", "energy_above_hull_meV_per_atom": 1, "band_gap_eV": 5.16, "magnetic_order": "none"}, "notes_on_the_results": {"on_the_method": {"known_error": "In our tests on ten ionic halides to which it gave 4 to 6 eV, HSE06 was 1.1 to 2.6 eV narrower than the measured band gap."}}, "run_times": {"this_property": ["HSE06 single point with band energies, 2 runs (10 atoms, bands at 3 k-points): 22 s (24 k-points) and 25 s (16 k-points) on 16 vCPUs (Intel Xeon).", "r²SCAN+SOC single point with band energies (10 atoms, 24 k-points, with a search for the band edges over many further k-points): 7 s on 16 vCPUs (Intel Xeon).", "HSE06+SOC single point (10 atoms, 16 k-points): 26 s on 16 vCPUs (Intel Xeon).", "r²SCAN single point, 2 runs (10 atoms): 16 s (36 k-points) and 33 s (144 k-points) on 4 vCPUs (Intel Xeon).", "r²SCAN single point with band energies (10 atoms, 36 k-points, bands at 85 k-points): 6 s on 16 vCPUs (Intel Xeon).", "r²SCAN single point with band energies (10 atoms, 36 k-points, bands at 5 k-points): 16 s on 4 vCPUs (Intel Xeon).", "Together these used 27 vCPU-minutes."]}}